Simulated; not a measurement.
{"material": "amorphous Si₀.₉Ba₀.₁O₁.₉ on InAlAs₂", "family": "amorphous insulators on silicon, germanium and other cubic channels", "design": {"channel": "InAlAs2", "host": "Si", "guest": "Ba", "share": 0.1, "nitrogen": 0}, "what": "one periodic stack of amorphous Si₀.₉Ba₀.₁O₁.₉ and InAlAs₂(001), with two interfaces", "formula": "Al24Ba5In24As40O113Si48", "method": "A stack is periodic, with two abrupt interfaces on InAlAs₂(001), and has no native oxide, interlayer, hydrogen or fixed charge. Both of the channel's faces end in Al and In. The insulator has just enough extra anions to take the electrons of the faces' cut bonds. The channel is an unstrained, ordered cell of eight atoms, and not a random alloy. The insulator was melted and quenched between the faces by the learned potential PET-MAD, with every mass set to 25 u, under restraints that keep the channel whole, its back bonds free of anions, the anions apart and the film unpolarised. Then r²SCAN relaxed it for up to about eight steps at one k-point, with the channel's inner planes held, and lined up the two sides by the potentials at their atoms. The insulator's edges are medians over 6 cells of the glass alone, which PET-MAD quenched and r²SCAN relaxed. They are from PBE0 with 1/ε∞ of exact exchange, in one snapshot of PET-MAD's zero-point and 300 K vibrations. The channel's edges are HSE06's at r²SCAN's lattice, with the valence edge raised as spin–orbit coupling raises r²SCAN's. The code is our DFT code, but for the channel's lattice and spin–orbit shift and the glass's ε∞, which are VASP's.", "check_against_measurements": {"summary": "This method failed its check, against internal photoemission from one group on 12 channels and photoemission from seven groups on silicon. Between channels, a change in the insulator's conduction edge over the channel's valence edge was 0.68 eV off (root mean square), where 0.5 was allowed and predicting no change gives 0.70. A change of insulator was 0.69 eV off for electrons, against 0.64, and 0.87 for holes, against 0.92. Without silica, both were about twice as far off as predicting no change. Against internal photoemission, the conduction edges of insulators other than silica lay 0.5 eV too low on silicon, on average, and 0.5 eV too high on germanium. Barriers for holes were 0.7 eV too high on average, and Al₂O₃'s and HfO₂'s on silicon 0.9 to 2.3 eV too high. Nine of the alloy channels weren't compared, SiGe among them. The channel's gap, which the barrier for electrons subtracts, is unchecked, as are the density, the permittivity and the bonds.", "properties": {}}, "caveats": ["The potential feels no long-range field, and it sets where the ions near the interface end up, and so the interface's dipole. Melting eight pairs again in r²SCAN moved their mean barriers by up to 0.7 eV, and the standard errors leave that out.", "A stack has a gap if r²SCAN gives it over 0.3 eV at its one k-point. The others are averaged in, and the mean is unsound if they are the majority.", "By our own rule, a cell is partly crystallised if its cations' strongest Bragg peak is over half a perfect crystal's. Glassy ones have 0.15 to 0.4 of it, and some lie between.", "The hybrid's gaps of these glasses can miss those of real films by about 2 eV either way. Silica's is 9.9 eV against a measured 8.9 (Afanas'ev and Stesmans, 2000)."], "this_stack": {"electron_barrier_ev": 3.538, "hole_barrier_ev": 3.378, "r2scan_gap_at_one_k_point_ev": 1.679}, "mean_of_all_stacks": {"electron_barrier_ev": 3.029, "hole_barrier_ev": 3.888, "percent_with_a_gap": 100.0}, "partly_crystallised": false, "strongest_bragg_peak_of_the_cations": 0.182, "mean_atom_of_the_channel_faces": {"bonds_to_insulator_anions": 2.125, "bonds_to_insulator_cations": 0.062, "bonds_along_the_face": 0.0, "share_with_under_four_bonds": 0.188}, "largest_force_left_ev_angstrom": 0.098, "quench_ps": 13.8, "structure_from_learned_potential": {"lattice_angstrom": [[11.771, 0.0, 0.0], [0.0, 11.771, 0.0], [0.0, 0.0, 34.819]], "sites_fractional": [["Al", 0.0754, 0.9997, 0.4305], ["In", 0.2507, 0.2628, 0.4075], ["Al", 0.0069, 0.4896, 0.4457], ["In", 0.2809, 0.771, 0.4005], ["Al", 0.4874, 0.0217, 0.4276], ["In", 0.7249, 0.2167, 0.4052], ["Al", 0.4668, 0.4864, 0.4441], ["In", 0.7524, 0.7413, 0.4129], ["As", 0.101, 0.3929, 0.3777], ["As", 0.3951, 0.1309, 0.3761], ["As", 0.1103, 0.8772, 0.3749], ["As", 0.4089, 0.6078, 0.3834], ["As", 0.5999, 0.3885, 0.3884], ["As", 0.8934, 0.1153, 0.3766], ["As", 0.6112, 0.885, 0.3827], ["As", 0.9043, 0.6164, 0.3819], ["Al", 0.9988, 0.2544, 0.3376], ["In", 0.2536, 0.0054, 0.3357], ["Al", 0.9933, 0.7436, 0.3364], ["In", 0.252, 0.5011, 0.3386], ["Al", 0.5059, 0.2608, 0.3373], ["In", 0.748, 0.9977, 0.3371], ["Al", 0.5093, 0.7522, 0.3393], ["In", 0.7536, 0.5043, 0.3407], ["As", 0.1142, 0.125, 0.2958], ["As", 0.3858, 0.375, 0.2958], ["As", 0.1142, 0.625, 0.2958], ["As", 0.3858, 0.875, 0.2958], ["As", 0.6142, 0.125, 0.2958], ["As", 0.8858, 0.375, 0.2958], ["As", 0.6142, 0.625, 0.2958], ["As", 0.8858, 0.875, 0.2958], ["Al", 0.0, 0.0, 0.2535], ["In", 0.25, 0.25, 0.2535], ["Al", 0.0, 0.5, 0.2535], ["In", 0.25, 0.75, 0.2535], ["Al", 0.5, 0.0, 0.2535], ["In", 0.75, 0.25, 0.2535], ["Al", 0.5, 0.5, 0.2535], ["In", 0.75, 0.75, 0.2535], ["As", 0.1142, 0.375, 0.2113], ["As", 0.3858, 0.125, 0.2113], ["As", 0.1142, 0.875, 0.2113], ["As", 0.3858, 0.625, 0.2113], ["As", 0.6142, 0.375, 0.2113], ["As", 0.8858, 0.125, 0.2113], ["As", 0.6142, 0.875, 0.2113], ["As", 0.8858, 0.625, 0.2113], ["Al", 0.0, 0.25, 0.169], ["In", 0.25, 0.0, 0.169], ["Al", 0.0, 0.75, 0.169], ["In", 0.25, 0.5, 0.169], ["Al", 0.5, 0.25, 0.169], ["In", 0.75, 0.0, 0.169], ["Al", 0.5, 0.75, 0.169], ["In", 0.75, 0.5, 0.169], ["As", 0.1142, 0.125, 0.1268], ["As", 0.3858, 0.375, 0.1268], ["As", 0.1142, 0.625, 0.1268], ["As", 0.3858, 0.875, 0.1268], ["As", 0.6142, 0.125, 0.1268], ["As", 0.8858, 0.375, 0.1268], ["As", 0.6142, 0.625, 0.1268], ["As", 0.8858, 0.875, 0.1268], ["Al", 0.0001, 0.0012, 0.0829], ["In", 0.2513, 0.2496, 0.0833], ["Al", 0.9974, 0.4977, 0.0822], ["In", 0.2398, 0.76, 0.0887], ["Al", 0.5071, 0.9969, 0.0841], ["In", 0.7576, 0.2444, 0.0836], ["Al", 0.5007, 0.5036, 0.0869], ["In", 0.7539, 0.7479, 0.0812], ["As", 0.097, 0.3554, 0.042], ["As", 0.408, 0.1342, 0.0423], ["As", 0.1189, 0.873, 0.0398], ["As", 0.3814, 0.6376, 0.0507], ["As", 0.6278, 0.3919, 0.047], ["As", 0.8931, 0.1229, 0.0379], ["As", 0.6121, 0.8691, 0.038], ["As", 0.8889, 0.6272, 0.0357], ["Al", 0.9478, 0.255, 0.9782], ["In", 0.2961, 0.973, 0.0092], ["Al", 0.0246, 0.7348, 0.9939], ["In", 0.227, 0.5121, 0.0217], ["Al", 0.5248, 0.2778, 0.0016], ["In", 0.7367, 0.018, 0.9984], ["Al", 0.4821, 0.7386, 0.9991], ["In", 0.7743, 0.4663, 0.9944], ["O", 0.9796, 0.1384, 0.5689], ["O", 0.2986, 0.5093, 0.9628], ["O", 0.7792, 0.0452, 0.6038], ["O", 0.281, 0.8886, 0.6412], ["O", 0.1799, 0.2835, 0.4719], ["O", 0.8789, 0.4728, 0.8146], ["Si", 0.6953, 0.6823, 0.7212], ["Si", 0.0534, 0.6799, 0.6502], ["Si", 0.3988, 0.2249, 0.7386], ["Ba", 0.8771, 0.3557, 0.5377], ["O", 0.764, 0.5178, 0.5177], ["O", 0.0673, 0.5424, 0.6508], ["O", 0.0937, 0.1505, 0.4255], ["Si", 0.3471, 0.8778, 0.5475], ["Si", 0.4385, 0.8835, 0.9256], ["O", 0.9601, 0.1824, 0.6929], ["Ba", 0.5263, 0.4573, 0.7792], ["O", 0.8849, 0.852, 0.5841], ["O", 0.6756, 0.2411, 0.5811], ["Si", 0.3502, 0.6803, 0.8046], ["Si", 0.3201, 0.9482, 0.4672], ["Si", 0.9275, 0.8206, 0.5401], ["Si", 0.6137, 0.228, 0.6963], ["O", 0.9913, 0.0409, 0.637], ["Si", 0.0291, 0.5737, 0.8884], ["O", 0.3982, 0.0609, 0.4674], ["O", 0.0596, 0.5808, 0.842], ["Si", 0.7074, 0.9541, 0.8233], ["O", 0.6154, 0.6056, 0.8348], ["O", 0.9182, 0.8462, 0.8787], ["O", 0.671, 0.176, 0.7344], ["O", 0.6413, 0.2526, 0.5057], ["O", 0.6545, 0.8311, 0.8144], ["Ba", 0.188, 0.4686, 0.7366], ["O", 0.738, 0.5698, 0.6978], ["Si", 0.2719, 0.7517, 0.6475], ["Si", 0.2023, 0.592, 0.9402], ["O", 0.9224, 0.9489, 0.7001], ["O", 0.5622, 0.057, 0.5951], ["O", 0.0501, 0.8586, 0.8142], ["O", 0.2556, 0.7803, 0.7999], ["O", 0.1948, 0.1169, 0.8952], ["Si", 0.2322, 0.4138, 0.4782], ["O", 0.478, 0.2185, 0.6992], ["Si", 0.4944, 0.0779, 0.5551], ["O", 0.2558, 0.4224, 0.5231], ["Si", 0.7728, 0.8924, 0.6045], ["O", 0.5271, 0.9855, 0.9212], ["O", 0.7847, 0.0941, 0.4893], ["O", 0.0679, 0.3266, 0.6447], ["O", 0.9694, 0.8179, 0.957], ["O", 0.995, 0.1519, 0.4927], ["Si", 0.9449, 0.2871, 0.6625], ["Si", 0.9998, 0.0522, 0.6847], ["Si", 0.5158, 0.5388, 0.5359], ["O", 0.4711, 0.2144, 0.5522], ["O", 0.2869, 0.6813, 0.9197], ["O", 0.4128, 0.8502, 0.9716], ["O", 0.887, 0.7112, 0.819], ["O", 0.9427, 0.9763, 0.4499], ["Si", 0.5657, 0.7514, 0.5807], ["Si", 0.6049, 0.7073, 0.8051], ["O", 0.4669, 0.3769, 0.9696], ["O", 0.5593, 0.7091, 0.6246], ["O", 0.2781, 0.1577, 0.7355], ["O", 0.3447, 0.4013, 0.4495], ["O", 0.8696, 0.2293, 0.6276], ["O", 0.3229, 0.5698, 0.7809], ["O", 0.2236, 0.8587, 0.5646], ["O", 0.3968, 0.5424, 0.5597], ["O", 0.1483, 0.5055, 0.46], ["Si", 0.7088, 0.2379, 0.9462], ["Si", 0.3756, 0.9712, 0.6631], ["O", 0.1872, 0.9687, 0.7662], ["O", 0.499, 0.5323, 0.4895], ["Si", 0.7666, 0.4362, 0.7035], ["O", 0.1029, 0.925, 0.9073], ["O", 0.701, 0.3752, 0.9443], ["O", 0.1325, 0.5079, 0.912], ["O", 0.478, 0.1672, 0.7718], ["O", 0.0533, 0.775, 0.5394], ["O", 0.7741, 0.8674, 0.6497], ["O", 0.383, 0.7077, 0.6704], ["Si", 0.5869, 0.2888, 0.5477], ["O", 0.8734, 0.3941, 0.6777], ["O", 0.2258, 0.079, 0.9691], ["Si", 0.6169, 0.1741, 0.7793], ["Si", 0.4009, 0.657, 0.8939], ["O", 0.1871, 0.6197, 0.5464], ["Si", 0.8084, 0.6218, 0.4934], ["O", 0.7136, 0.669, 0.4625], ["Si", 0.0827, 0.4445, 0.6171], ["O", 0.5072, 0.6091, 0.9758], ["O", 0.0174, 0.3498, 0.7596], ["O", 0.6542, 0.3619, 0.6932], ["O", 0.1344, 0.6394, 0.9783], ["Ba", 0.1971, 0.0881, 0.6001], ["O", 0.2229, 0.9676, 0.8408], ["O", 0.9273, 0.3935, 0.989], ["O", 0.6296, 0.1874, 0.9821], ["O", 0.6846, 0.9848, 0.8675], ["O", 0.9907, 0.4483, 0.5849], ["O", 0.9037, 0.5358, 0.8956], ["O", 0.3732, 0.0152, 0.5538], ["O", 0.3697, 0.3545, 0.7454], ["O", 0.2588, 0.6933, 0.6063], ["Si", 0.4406, 0.5038, 0.9555], ["Si", 0.861, 0.8336, 0.685], ["O", 0.5742, 0.421, 0.5513], ["O", 0.8431, 0.937, 0.8157], ["O", 0.4797, 0.7677, 0.904], ["O", 0.4737, 0.7305, 0.7919], ["O", 0.3226, 0.9294, 0.9069], ["O", 0.2125, 0.4473, 0.5979], ["O", 0.6593, 0.0523, 0.7961], ["O", 0.1872, 0.9602, 0.4602], ["O", 0.5825, 0.7251, 0.7], ["Si", 0.6629, 0.1352, 0.6118], ["O", 0.6654, 0.6543, 0.7651], ["Si", 0.9141, 0.1143, 0.6064], ["O", 0.8005, 0.4221, 0.7479], ["O", 0.0666, 0.7021, 0.9039], ["O", 0.6539, 0.1661, 0.656], ["Si", 0.0527, 0.2338, 0.461], ["O", 0.6591, 0.1691, 0.9088], ["O", 0.5806, 0.0425, 0.52], ["O", 0.5865, 0.649, 0.5508], ["O", 0.8363, 0.1949, 0.9532], ["O", 0.7387, 0.9765, 0.9421], ["O", 0.3831, 0.8932, 0.4283], ["O", 0.9209, 0.9494, 0.523], ["Si", 0.18, 0.892, 0.8045], ["Si", 0.954, 0.5929, 0.8125], ["Si", 0.9116, 0.0387, 0.4895], ["O", 0.3385, 0.9624, 0.7086], ["Si", 0.925, 0.8391, 0.832], ["O", 0.3476, 0.8593, 0.5015], ["O", 0.9227, 0.5813, 0.4699], ["O", 0.3632, 0.6492, 0.8504], ["Si", 0.922, 0.4354, 0.7702], ["Si", 0.0088, 0.8238, 0.9128], ["O", 0.6657, 0.8483, 0.5806], ["O", 0.9424, 0.7321, 0.6708], ["Si", 0.2127, 0.9793, 0.8862], ["Si", 0.1514, 0.7327, 0.5722], ["O", 0.065, 0.2311, 0.9477], ["O", 0.3626, 0.0889, 0.6424], ["Si", 0.2343, 0.0303, 0.7281], ["O", 0.1624, 0.7252, 0.6748], ["O", 0.6109, 0.107, 0.445], ["O", 0.0543, 0.7258, 0.6069], ["O", 0.4512, 0.8151, 0.5674], ["Si", 0.1578, 0.1429, 0.9383], ["O", 0.9705, 0.3427, 0.455], ["O", 0.6444, 0.2848, 0.8036], ["O", 0.7877, 0.7835, 0.7198], ["O", 0.983, 0.5693, 0.7669], ["Ba", 0.7242, 0.4442, 0.8692], ["Si", 0.6562, 0.0279, 0.9101], ["O", 0.4964, 0.8998, 0.6602], ["Si", 0.2621, 0.5125, 0.5595], ["O", 0.1298, 0.0367, 0.6969], ["Si", 0.5078, 0.7624, 0.6641], ["Si", 0.6514, 0.1208, 0.49], ["O", 0.4536, 0.535, 0.9094], ["O", 0.8408, 0.7374, 0.5187]]}, "structure_after_r2scan": {"lattice_angstrom": [[11.771, 0.0, 0.0], [0.0, 11.771, 0.0], [0.0, 0.0, 34.819]], "sites_fractional": [["Al", 0.077, 0.9782, 0.4317], ["In", 0.2488, 0.2488, 0.4093], ["Al", 0.0116, 0.4597, 0.4486], ["In", 0.2752, 0.757, 0.4007], ["Al", 0.4835, 0.0084, 0.4285], ["In", 0.7218, 0.2126, 0.4071], ["Al", 0.4627, 0.47, 0.4459], ["In", 0.7536, 0.7363, 0.4151], ["As", 0.0992, 0.3834, 0.3809], ["As", 0.3955, 0.1239, 0.3772], ["As", 0.1113, 0.8688, 0.3739], ["As", 0.4073, 0.5978, 0.3847], ["As", 0.5971, 0.3827, 0.3901], ["As", 0.889, 0.1133, 0.3783], ["As", 0.6109, 0.877, 0.384], ["As", 0.9045, 0.6161, 0.3818], ["Al", 0.9938, 0.2502, 0.3382], ["In", 0.252, 0.0025, 0.3361], ["Al", 0.9891, 0.7411, 0.3355], ["In", 0.2475, 0.4967, 0.3396], ["Al", 0.5035, 0.2576, 0.338], ["In", 0.7456, 0.9945, 0.338], ["Al", 0.5066, 0.7484, 0.3399], ["In", 0.753, 0.5046, 0.3412], ["As", 0.1142, 0.125, 0.2958], ["As", 0.3858, 0.375, 0.2958], ["As", 0.1142, 0.625, 0.2958], ["As", 0.3858, 0.875, 0.2958], ["As", 0.6142, 0.125, 0.2958], ["As", 0.8858, 0.375, 0.2958], ["As", 0.6142, 0.625, 0.2958], ["As", 0.8858, 0.875, 0.2958], ["Al", 0.0, 0.0, 0.2535], ["In", 0.25, 0.25, 0.2535], ["Al", 0.0, 0.5, 0.2535], ["In", 0.25, 0.75, 0.2535], ["Al", 0.5, 0.0, 0.2535], ["In", 0.75, 0.25, 0.2535], ["Al", 0.5, 0.5, 0.2535], ["In", 0.75, 0.75, 0.2535], ["As", 0.1142, 0.375, 0.2113], ["As", 0.3858, 0.125, 0.2113], ["As", 0.1142, 0.875, 0.2113], ["As", 0.3858, 0.625, 0.2113], ["As", 0.6142, 0.375, 0.2113], ["As", 0.8858, 0.125, 0.2113], ["As", 0.6142, 0.875, 0.2113], ["As", 0.8858, 0.625, 0.2113], ["Al", 0.0, 0.25, 0.169], ["In", 0.25, 0.0, 0.169], ["Al", 0.0, 0.75, 0.169], ["In", 0.25, 0.5, 0.169], ["Al", 0.5, 0.25, 0.169], ["In", 0.75, 0.0, 0.169], ["Al", 0.5, 0.75, 0.169], ["In", 0.75, 0.5, 0.169], ["As", 0.1142, 0.125, 0.1268], ["As", 0.3858, 0.375, 0.1268], ["As", 0.1142, 0.625, 0.1268], ["As", 0.3858, 0.875, 0.1268], ["As", 0.6142, 0.125, 0.1268], ["As", 0.8858, 0.375, 0.1268], ["As", 0.6142, 0.625, 0.1268], ["As", 0.8858, 0.875, 0.1268], ["Al", 0.0002, 0.0004, 0.083], ["In", 0.2484, 0.2522, 0.0841], ["Al", 0.9972, 0.4961, 0.0822], ["In", 0.2374, 0.7624, 0.0882], ["Al", 0.5062, 0.9967, 0.0839], ["In", 0.7559, 0.2453, 0.0835], ["Al", 0.5003, 0.5029, 0.0869], ["In", 0.752, 0.7484, 0.0813], ["As", 0.0944, 0.351, 0.0417], ["As", 0.404, 0.1356, 0.0436], ["As", 0.1145, 0.8733, 0.0383], ["As", 0.3786, 0.6356, 0.0512], ["As", 0.6232, 0.3887, 0.0461], ["As", 0.8902, 0.121, 0.0386], ["As", 0.6077, 0.8663, 0.0377], ["As", 0.8832, 0.622, 0.0362], ["Al", 0.9378, 0.247, 0.9788], ["In", 0.2912, 0.9776, 0.0087], ["Al", 0.016, 0.7308, 0.9945], ["In", 0.2238, 0.5095, 0.0232], ["Al", 0.5164, 0.2735, 0.0015], ["In", 0.7335, 0.0161, 0.9981], ["Al", 0.4759, 0.735, 0.9992], ["In", 0.767, 0.462, 0.9928], ["O", 0.9702, 0.1079, 0.5691], ["O", 0.2909, 0.5057, 0.964], ["O", 0.7727, 0.0215, 0.6053], ["O", 0.2639, 0.8588, 0.6455], ["O", 0.1822, 0.2562, 0.4764], ["O", 0.8799, 0.4539, 0.8143], ["Si", 0.6862, 0.6619, 0.7225], ["Si", 0.0456, 0.6561, 0.6508], ["Si", 0.3886, 0.2147, 0.736], ["Ba", 0.8702, 0.3246, 0.5364], ["O", 0.7578, 0.4864, 0.5142], ["O", 0.0465, 0.519, 0.6488], ["O", 0.098, 0.129, 0.4272], ["Si", 0.3491, 0.8512, 0.5469], ["Si", 0.428, 0.8778, 0.9258], ["O", 0.946, 0.1619, 0.6939], ["Ba", 0.4977, 0.4325, 0.7848], ["O", 0.8817, 0.83, 0.5847], ["O", 0.6689, 0.218, 0.583], ["Si", 0.3308, 0.6631, 0.8046], ["Si", 0.3198, 0.9273, 0.4677], ["Si", 0.9236, 0.7929, 0.5408], ["Si", 0.6064, 0.2055, 0.6971], ["O", 0.9827, 0.0193, 0.6385], ["Si", 0.0204, 0.5624, 0.8891], ["O", 0.396, 0.0411, 0.4696], ["O", 0.0536, 0.5688, 0.8429], ["Si", 0.6869, 0.9353, 0.8234], ["O", 0.5967, 0.5873, 0.8355], ["O", 0.9066, 0.8383, 0.8784], ["O", 0.6609, 0.1561, 0.7361], ["O", 0.6409, 0.23, 0.5077], ["O", 0.6292, 0.8134, 0.8155], ["Ba", 0.1796, 0.4655, 0.7307], ["O", 0.725, 0.5492, 0.6985], ["Si", 0.2651, 0.7212, 0.6498], ["Si", 0.1929, 0.5861, 0.9415], ["O", 0.9145, 0.9285, 0.702], ["O", 0.5556, 0.0339, 0.5967], ["O", 0.0332, 0.8463, 0.8128], ["O", 0.2383, 0.764, 0.7974], ["O", 0.1787, 0.1039, 0.8942], ["Si", 0.2342, 0.3865, 0.4828], ["O", 0.4705, 0.1928, 0.6983], ["Si", 0.4927, 0.0538, 0.5555], ["O", 0.2585, 0.3943, 0.5278], ["Si", 0.7698, 0.8689, 0.6055], ["O", 0.5165, 0.9799, 0.9216], ["O", 0.7853, 0.0751, 0.4896], ["O", 0.0589, 0.3056, 0.6465], ["O", 0.9546, 0.8082, 0.9573], ["O", 0.9991, 0.1187, 0.494], ["Si", 0.9348, 0.2664, 0.6631], ["Si", 0.9899, 0.0329, 0.6859], ["Si", 0.512, 0.5163, 0.5379], ["O", 0.467, 0.1896, 0.5524], ["O", 0.275, 0.6772, 0.9208], ["O", 0.4061, 0.846, 0.972], ["O", 0.8762, 0.6928, 0.821], ["O", 0.9412, 0.9525, 0.4489], ["Si", 0.5641, 0.7257, 0.5823], ["Si", 0.587, 0.6869, 0.8049], ["O", 0.4604, 0.3749, 0.9701], ["O", 0.5536, 0.687, 0.6265], ["O", 0.271, 0.1428, 0.736], ["O", 0.3443, 0.3795, 0.4529], ["O", 0.8635, 0.2078, 0.6275], ["O", 0.2993, 0.5474, 0.7844], ["O", 0.2271, 0.8318, 0.5653], ["O", 0.3941, 0.5239, 0.5626], ["O", 0.1478, 0.4787, 0.4666], ["Si", 0.699, 0.2289, 0.9459], ["Si", 0.3598, 0.9462, 0.6643], ["O", 0.1769, 0.9596, 0.768], ["O", 0.4936, 0.5148, 0.4917], ["Si", 0.7566, 0.4161, 0.7041], ["O", 0.092, 0.9121, 0.9096], ["O", 0.6943, 0.3657, 0.9426], ["O", 0.1239, 0.5003, 0.9137], ["O", 0.4674, 0.174, 0.7726], ["O", 0.0527, 0.7569, 0.5412], ["O", 0.7704, 0.8441, 0.6507], ["O", 0.3776, 0.6808, 0.6727], ["Si", 0.5819, 0.2653, 0.5488], ["O", 0.8606, 0.3732, 0.6772], ["O", 0.2392, 0.0917, 0.9673], ["Si", 0.6065, 0.1613, 0.7806], ["Si", 0.3873, 0.6526, 0.894], ["O", 0.1816, 0.5941, 0.5485], ["Si", 0.8063, 0.5939, 0.4925], ["O", 0.7149, 0.6549, 0.4634], ["Si", 0.0749, 0.4186, 0.6169], ["O", 0.5003, 0.606, 0.9754], ["O", 0.016, 0.3424, 0.7558], ["O", 0.6451, 0.3395, 0.6948], ["O", 0.1258, 0.6348, 0.9795], ["Ba", 0.1861, 0.0503, 0.5969], ["O", 0.2089, 0.9444, 0.8421], ["O", 0.9175, 0.3859, 0.9888], ["O", 0.6184, 0.1815, 0.9817], ["O", 0.672, 0.9684, 0.868], ["O", 0.9905, 0.4142, 0.5825], ["O", 0.8957, 0.5207, 0.8956], ["O", 0.3734, 0.9881, 0.554], ["O", 0.359, 0.3458, 0.7384], ["O", 0.256, 0.667, 0.608], ["Si", 0.4323, 0.5009, 0.9555], ["Si", 0.8551, 0.8121, 0.6867], ["O", 0.5673, 0.3968, 0.5529], ["O", 0.8215, 0.9153, 0.8145], ["O", 0.4679, 0.7622, 0.9039], ["O", 0.4562, 0.7036, 0.7899], ["O", 0.3108, 0.9237, 0.9083], ["O", 0.2084, 0.4273, 0.6014], ["O", 0.6345, 0.0351, 0.7975], ["O", 0.1856, 0.9364, 0.4624], ["O", 0.5764, 0.7125, 0.7016], ["Si", 0.6565, 0.1118, 0.6132], ["O", 0.6539, 0.6343, 0.7663], ["Si", 0.9063, 0.0909, 0.6073], ["O", 0.7963, 0.4062, 0.7481], ["O", 0.0518, 0.6919, 0.9043], ["O", 0.6508, 0.1414, 0.6577], ["Si", 0.0567, 0.2061, 0.4639], ["O", 0.6532, 0.1576, 0.9084], ["O", 0.5826, 0.0196, 0.5214], ["O", 0.5888, 0.6212, 0.5539], ["O", 0.8242, 0.1832, 0.9557], ["O", 0.7283, 0.9654, 0.9424], ["O", 0.3809, 0.879, 0.4279], ["O", 0.9066, 0.9168, 0.5209], ["Si", 0.1647, 0.8763, 0.8044], ["Si", 0.9486, 0.5781, 0.8131], ["Si", 0.9088, 0.0118, 0.4889], ["O", 0.3277, 0.9447, 0.7103], ["Si", 0.9096, 0.8241, 0.8317], ["O", 0.349, 0.8344, 0.501], ["O", 0.9194, 0.5542, 0.468], ["O", 0.3445, 0.6472, 0.8511], ["Si", 0.9194, 0.4235, 0.7689], ["Si", 0.9945, 0.8137, 0.9131], ["O", 0.6622, 0.824, 0.5823], ["O", 0.9397, 0.7132, 0.6727], ["Si", 0.1989, 0.9659, 0.887], ["Si", 0.1504, 0.71, 0.5733], ["O", 0.0533, 0.2148, 0.9489], ["O", 0.3445, 0.0609, 0.6421], ["Si", 0.2248, 0.016, 0.7291], ["O", 0.1581, 0.6837, 0.677], ["O", 0.6073, 0.0902, 0.4465], ["O", 0.0551, 0.7115, 0.609], ["O", 0.4507, 0.7868, 0.5672], ["Si", 0.154, 0.1383, 0.9376], ["O", 0.9736, 0.3146, 0.4594], ["O", 0.6411, 0.2683, 0.8058], ["O", 0.783, 0.7594, 0.7214], ["O", 0.9759, 0.5593, 0.7671], ["Ba", 0.7199, 0.4265, 0.8672], ["Si", 0.6469, 0.0166, 0.9101], ["O", 0.4812, 0.8771, 0.6608], ["Si", 0.2601, 0.4897, 0.5627], ["O", 0.1196, 0.0208, 0.6984], ["Si", 0.4997, 0.741, 0.6654], ["Si", 0.651, 0.0994, 0.4909], ["O", 0.4402, 0.5307, 0.9093], ["O", 0.8432, 0.6987, 0.5222]]}, "definitions": "The barrier for holes is the channel's valence edge less the insulator's, and that for electrons is the insulator's conduction edge less the channel's. By our own rule, the glass's valence edge passes over one filled level for every 20 anions, which in oxides usually puts it 0.2 to 0.7 eV under the highest, and with nitrogen can put it further. Its conduction edge passes over up to as many empty levels that are spread over fewer than ten atoms.", "run_times": ["r²SCAN and HSE06 on the channel's crystal in our DFT code (8 atoms): 322 s on 16 vCPUs (Intel Xeon).", "melt, quench and vibrations of the glass with PET-MAD, 6 runs (113 atoms): 2,093 to 2,197 s each on 4 vCPUs (AMD EPYC).", "r²SCAN relaxation of the glass in our DFT code, 6 runs (113 atoms): 228 to 357 s each on 16 vCPUs (AMD EPYC, Intel Xeon).", "levels of the glass in our DFT code, once with HSE06 and twice with dielectric-dependent PBE0, 6 runs (113 atoms): 229 to 503 s each on 16 vCPUs (AMD EPYC, Intel Xeon).", "melt and quench of the insulator on the channel with PET-MAD, 10 runs (254 atoms): 744 to 1,403 s each on 16 vCPUs (AMD EPYC, Intel Xeon).", "r²SCAN relaxation of the stack in our DFT code, 10 runs (254 atoms): 277 to 635 s each on 16 vCPUs (AMD EPYC, Intel Xeon)."]}